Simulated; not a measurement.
{"formula": "Cu2MgO3", "space_group": "Pmmn", "property": "phonon spectrum", "method": {"name": "harmonic phonons by finite displacements in r²SCAN", "program": "The DFT code for the forces and phonopy 4.13 for the interpolation, with our own scripts for the force constants and sums", "known_error": "In our tests of r²SCAN on magnetic insulators, mostly with a U, the highest optical frequency at Γ, without any longitudinal shift, was typically 1% from the measured one and at worst 35% (17 crystals), and the entropy, which lacks the spins' part, up to 22% too low (4)."}, "notes": ["The force constants are from frozen waves at 10 distinct wavevectors, on a superlattice that is at least 8 Å across.", "Its magnetic state has less symmetry than its space group, as has any distortion that comes with it, which can split modes, and where it makes two kinds of one named point, the softer is listed.", "The LO–TO splitting is from Born charges and ε∞ found by perturbation theory with PBEsol+U, on the crystal as relaxed in PBEsol+U, so the longitudinal modes and the highest frequency are less sure than the rest.", "The optical frequencies at Γ are without the shift of the longitudinal modes.", "On a superlattice under 10 Å across the displacements may be off by 5% or more, since it has few of the long waves on which they rest.", "The sums over the modes are given whether or not the crystal survives to each temperature, and leave out anharmonicity, thermal expansion and the spins' part.", "An instability between the calculated wavevectors could be missed, as could a weak one to a uniform strain.", "The Debye temperature is that of a Debye spectrum with the same mean frequency, and can lie far from the usual one, which rests on the sound waves.", "The dispersion's lines are in the reciprocal axes of the conventional cell, and run from Γ up to the wave that doubles the primitive cell. A point with * is interpolated, which is least sure for the lowest branches, and can make a real mode imaginary. At ζ = 0 the longitudinal modes have their shift for that direction. On a superlattice under 10 Å across, a low mode with * can be off by half or more, as one was in our test of HfVGe. The moments make some equivalent directions unlike. Each line is only one of those, and its indices don't say which.", "Wavevectors q are in the reciprocal axes of the conventional cell.", "The remaining notes are on the crystal's structure and ground state.", "r²SCAN can choose the wrong magnetic order, or give one to a crystal that really has none."], "caution": "The crystal's structure or ground state is in some doubt; see the notes after the results.", "structure": {"origin_choice": 2, "cell": {"a": 4.001, "b": 9.381, "c": 3.184}, "sites": [["Cu", "4e", 0.25, 0.5867, 0.1652], ["Mg", "2a", 0.25, 0.25, 0.3809], ["O", "2b", 0.25, 0.75, 0.5238], ["O", "4e", 0.25, 0.0969, 0.8892]], "relaxed_in": "r²SCAN", "starting_structure": "a measured one from the Crystallography Open Database"}, "values": {"has_imaginary_modes": false, "highest_frequency_cm-1": 615, "optical_frequencies_at_gamma_cm-1": [97, 98, 110, 142, 146, 175, 194, 217, 220, 231, 244, 254, 274, 306, 310, 327, 332, 334, 342, 405, 417, 450, 455, 482, 483, 491, 496, 523, 545, 568, 585, 592, 592], "highest_longitudinal_frequency_at_gamma_cm-1": 615, "frequencies_at_zone_boundary_cm-1": {"q = (0, 1/2, 0)": [45, 45, 75, 75, 101, 101, 127, 127, 196, 196, 211, 211, 240, 240, 266, 266, 308, 308, 334, 334, 343, 343, 409, 409, 452, 452, 493, 493, 516, 516, 536, 536, 589, 589, 604, 604], "q = (0, 0, 1/2)": [98, 110, 116, 126, 135, 136, 140, 156, 188, 200, 211, 253, 269, 280, 280, 283, 335, 339, 342, 344, 381, 391, 451, 452, 455, 473, 476, 488, 490, 496, 516, 537, 555, 558, 582, 585], "q = (0, 1/2, 1/2)": [109, 109, 125, 125, 130, 130, 143, 143, 204, 204, 218, 218, 279, 279, 281, 281, 334, 334, 351, 351, 383, 383, 452, 452, 465, 465, 489, 489, 489, 489, 519, 519, 560, 560, 583, 583], "q = (1/2, 0, 0)": [110, 110, 126, 126, 169, 169, 183, 183, 186, 186, 192, 192, 260, 260, 267, 267, 329, 329, 345, 345, 352, 352, 365, 365, 409, 409, 436, 436, 487, 487, 505, 505, 540, 540, 597, 597], "q = (1/2, 1/2, 0)": [116, 116, 124, 124, 167, 169, 174, 178, 190, 192, 192, 192, 256, 261, 268, 269, 330, 330, 345, 346, 356, 357, 358, 359, 406, 408, 436, 439, 476, 477, 521, 522, 538, 539, 595, 596], "q = (1/2, 0, 1/2)": [119, 119, 132, 132, 183, 183, 203, 203, 226, 226, 253, 253, 257, 257, 324, 324, 332, 332, 363, 363, 368, 368, 382, 382, 407, 407, 485, 485, 491, 491, 497, 497, 518, 518, 576, 576], "q = (1/2, 1/2, 1/2)": [126, 126, 131, 131, 181, 181, 194, 196, 221, 228, 250, 255, 262, 262, 332, 333, 341, 342, 344, 344, 362, 363, 391, 392, 406, 406, 482, 484, 495, 497, 498, 499, 512, 512, 577, 577]}, "dispersion_cm-1": {"(ζ, 0, 0)": {"ζ = 0": [0, 0, 0, 97, 98, 110, 142, 146, 175, 194, 217, 220, 231, 244, 254, 274, 306, 310, 327, 332, 335, 342, 405, 417, 450, 482, 483, 491, 496, 523, 538, 545, 568, 592, 592, 603], "ζ = 1/4*": [73, 77, 113, 113, 118, 145, 152, 155, 188, 207, 210, 212, 233, 233, 256, 272, 326, 330, 332, 335, 345, 352, 378, 402, 404, 424, 456, 480, 490, 497, 537, 537, 542, 561, 597, 614], "ζ = 1/2": [110, 110, 126, 126, 169, 169, 183, 183, 186, 186, 192, 192, 260, 260, 267, 267, 329, 329, 345, 345, 352, 352, 365, 365, 409, 409, 436, 436, 487, 487, 505, 505, 540, 540, 597, 597]}, "(0, ζ, 0)": {"ζ = 0": [0, 0, 0, 98, 102, 110, 142, 146, 175, 194, 217, 220, 231, 244, 254, 274, 306, 310, 332, 335, 342, 356, 405, 417, 450, 455, 483, 491, 496, 506, 545, 568, 585, 592, 592, 615], "ζ = 1/4*": [23, 38, 45, 84, 110, 111, 114, 157, 173, 199, 212, 220, 232, 250, 253, 273, 306, 309, 332, 335, 342, 351, 406, 414, 451, 454, 492, 494, 495, 515, 537, 557, 586, 591, 597, 611], "ζ = 1/2": [45, 45, 75, 75, 101, 101, 127, 127, 196, 196, 211, 211, 240, 240, 266, 266, 308, 308, 334, 334, 343, 343, 409, 409, 452, 452, 493, 493, 516, 516, 536, 536, 589, 589, 604, 604]}, "(0, 0, ζ)": {"ζ = 0": [0, 0, 0, 97, 98, 110, 142, 146, 184, 194, 217, 220, 232, 244, 254, 274, 306, 310, 327, 332, 335, 389, 417, 450, 455, 482, 483, 491, 496, 500, 523, 545, 568, 585, 592, 607], "ζ = 1/4*": [64, 85, 103, 108, 115, 123, 139, 164, 169, 210, 214, 234, 266, 279, 290, 291, 295, 298, 321, 338, 363, 406, 440, 451, 453, 466, 482, 489, 490, 493, 525, 546, 548, 583, 585, 588], "ζ = 1/2": [98, 110, 116, 126, 135, 136, 140, 156, 188, 200, 211, 253, 269, 280, 280, 283, 335, 339, 342, 344, 381, 391, 451, 452, 455, 473, 476, 488, 490, 496, 516, 537, 555, 558, 582, 585]}}, "density_of_states": {"bin_width_cm-1": 40, "percent_of_modes": [0, 1, 8, 8, 7, 9, 6, 6, 11, 8, 5, 5, 10, 8, 5, 1]}, "mean_frequency_cm-1": 333, "mean_frequency_by_element_cm-1": {"Cu": 209, "Mg": 320, "O": 420}, "debye_temperature_of_the_mean_frequency_K": 639, "widest_gap_cm-1": 0, "zero_point_energy_meV_per_atom": 61.9, "vibrational_free_energy_meV_per_atom": {"50 K": 62, "100 K": 61, "200 K": 52, "298 K": 36, "600 K": -50, "1000 K": -221}, "vibrational_entropy_J_per_K_mol_atoms": {"50 K": 0.9, "100 K": 4.1, "200 K": 12.1, "298 K": 19.3, "600 K": 34.6, "1000 K": 46.9}, "isochoric_heat_capacity_J_per_K_mol_atoms": {"50 K": 2.4, "100 K": 7.6, "200 K": 15.8, "298 K": 19.8, "600 K": 23.4, "1000 K": 24.4}, "isochoric_specific_heat_at_298_K_J_per_g_K": 0.595, "mean_on_site_force_constant_N_per_m": {"Cu": 217, "Mg": 162, "O": 181}, "rms_displacement_along_one_axis_at_298_K_Å": {"Cu": 0.076, "Mg": 0.075, "O": 0.077}, "rms_displacement_along_one_axis_at_0_K_Å": {"Cu": 0.041, "Mg": 0.05, "O": 0.054}, "rms_displacement_by_axis_at_298_K_Å": {"Cu": {"a": 0.062, "b": 0.073, "c": 0.089}, "Mg": {"a": 0.064, "b": 0.081, "c": 0.077}, "O": {"a": 0.068, "b": 0.076, "c": 0.085}}}, "ground_state": {"method": "r²SCAN", "program": "dft", "energy_above_hull_meV_per_atom": 35, "magnetic_order": "antiferromagnetic"}, "notes_on_the_results": {"notes": ["The zone's boundary is listed only where a wave doubles the cell. The softest mode there has 63% of its kinetic energy on Cu, 25% on O and 12% on Mg, and moves the atoms mostly along c.", "The spectrum has no gap wider than 6 cm⁻¹.", "The forces are those of its calculated antiferromagnetic order at 0 K.", "The remaining notes are on the crystal's structure and ground state.", "Without a U, the gap in r²SCAN of a compound with moments on an open d shell can be several times too narrow."]}, "run_times": {"this_property": ["r²SCAN single point, 121 runs (spin-polarised): from 17 s (24 atoms, 96 k-points) to 25 min (96 atoms, 24 k-points) on 16 vCPUs, summing to 12 h.", "PBEsol+U single point, 4 runs (24 atoms, spin-polarised): from 9 s (24 k-points, light settings) to 35 s (40 k-points) on 4 vCPUs (AMD EPYC), summing to 76 s.", "PBEsol+U single point (24 atoms, 168 k-points, spin-polarised): 27 s on 16 vCPUs (AMD EPYC).", "PBEsol+U search for the lowest filling of the orbitals, 2 runs (24 atoms, 15 k-points, spin-polarised, light settings): 7 to 33 s each on 4 vCPUs (AMD EPYC).", "PBEsol+U relaxation (24 atoms, 40 k-points, spin-polarised, 7 steps): 44 s on 16 vCPUs (AMD EPYC).", "PBEsol+U single point with band energies, 3 runs (24 atoms, 168 k-points, spin-polarised): from 27 s (bands at 54 k-points) to 45 s (bands at 101 k-points) on 16 vCPUs (AMD EPYC), summing to 1.9 min.", "PBEsol+U DFPT permittivity and Born charges with their ground state (24 atoms, 70 k-points, 288-point k-mesh for the field's response in a reduced basis, spin-polarised): 16 min on 32 vCPUs (Intel Xeon).", "phonopy, phonon spectrum and thermal properties from given force constants (12 atoms): 10 s on 4 vCPUs (Intel Xeon).", "phonopy, phonon density of states from given force constants (12 atoms): 5 s on 4 vCPUs (Intel Xeon).", "phonopy, phonon dispersion from given force constants (12 atoms): 2 s on 4 vCPUs (Intel Xeon).", "Together these used 200 vCPU-hours."]}}